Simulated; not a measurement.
{"formula": "Mn7SiO12", "space_group": "I4_1/acd", "property": "magnetic ground state among collinear orders", "method": {"name": "r²SCAN+U (U = 1.7 eV on Mn)", "program": "dft", "known_error": "On oxides and halides with a U in our tests, it told rightly whether a magnet has a net moment or is an antiferromagnet in 158 of 184, missed measured ordered moments by 0.3 μB on average, and gave an order to 10 of 11 that really have none. Its competing phases and elements may have used any of our builds. Put on one zero, their energies agreed within 0.13 meV per atom in nine of ten, but about one magnetic run in fifty ended in another state."}, "notes": ["The moments are spins alone, and a site's is that within a sphere whose radius is about 0.4 of its atom's shortest bond.", "A label such as Mn1 counts that element's sites, in the structure's order.", "In our tests on oxides of divalent Mn or Ni, the gap in r²SCAN with a U was mostly too narrow, by up to 1.8 eV."], "caution": "Some of these results are doubtful; see the notes after them.", "structure": {"origin_choice": 2, "cell": {"a": 9.469, "c": 18.76}, "sites": [["Mn", "8b", 0, 0.25, 0.125], ["Mn", "16c", 0, 0, 0], ["Mn", "16e", 0.0344, 0, 0.25], ["Mn", "16f", 0.2326, 0.4826, 0.125], ["Si", "8a", 0, 0.25, 0.375], ["O", "32g", 0.0791, 0.1351, 0.9249], ["O", "32g", 0.1049, 0.1022, 0.6953], ["O", "32g", 0.144, 0.0738, 0.057]], "relaxed_in": "r²SCAN+U (U = 1.7 eV on Mn)", "starting_structure": "a measured one from the Crystallography Open Database"}, "values": {"magnetic_order": "ferromagnetic", "kind_of_order_is_decided_in_this_method": true, "net_moment_μB_per_formula_unit": 29.0, "magnetisation_T": 1.61, "site_moments_μB": {"Mn1": 4.21, "Mn2": 3.35, "Mn3": 3.47, "Mn4": 3.45, "O1": 0.08, "O3": -0.05}, "list_of_orders": [{"order": "parallel spins", "energy_meV_per_magnetic_atom": 0}, {"order": "spins opposed in all of the Mn1–Mn4 pairs at 3.11 Å, none of the Mn2–Mn3 pairs at 3.13 Å, none of the Mn2–Mn4 pairs at 3.22 Å and none at 3.46 Å", "energy_meV_per_magnetic_atom": 20}, {"order": "spins opposed in half of the Mn1–Mn4 pairs at 3.11 Å, half of the Mn2–Mn3 pairs at 3.13 Å, 1/4 of the Mn2–Mn4 pairs at 3.22 Å and 1/4 at 3.46 Å", "energy_meV_per_magnetic_atom": 24}]}, "ground_state": {"method": "r²SCAN+U", "program": "dft", "energy_above_hull_meV_per_atom": 0}, "notes_on_the_results": {"notes": ["By their coarse meshes of k-points, the list's energies can be several meV off.", "This is the lowest state found from 17 collinear starts. The list's distances and energies, per Mn, are from rougher runs with fewer k-points, on the structure relaxed from parallel spins. With the two compared states relaxed and with the full k-points, the best other state lies 16.9 meV per Mn higher. The list leaves out further states, from +31 up.", "The electrons with a U may settle in several states, and this is the lowest that a search found in this cell."]}}